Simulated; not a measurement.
{"material": "amorphous SiO₂/largely crystalline HfO₂ with an oxide layer of 75% Ba and 25% Dy", "family": "dipole layers between amorphous silica and largely crystalline hafnia", "design": {"dopant": "Ba", "codopant": "Dy", "share": 25}, "added_cations_1e14_per_cm2": {"Ba": 5.44, "Dy": 1.81}, "method": "Learned potentials made this structure. NEP89 quenched the two films, and PET-MAD relaxed them, and then, with every mass set to 25 u, melted the middle of the stack at 5000 K, held it at 3200 K for 4.5 ps, cooled it to 1400 K in 9 ps and then to 100 K, and relaxed it. r²SCAN in our DFT code at 500 eV (PAW, Γ point, dipole correction) then relaxed it for up to 12 steps, towards 0.12 eV/Å. Atoms tagged 0 stayed where the potentials put them, and those tagged 2 moved as one body. The undoped stacks' and crystalline oxides' values were calculated beforehand in our DFT code, with the same PAW files. A threshold shift is the vacuum step of a blank, which is the same stack with a layer of HfO₂, less this stack's. The learned potential is poor for open 4f shells, so it melted Y in place of Dy, and only the DFT relaxation tells the two apart. There Dy is trivalent, with its 4f electrons held in the core, so their levels are left out of the gap.", "check_against_measurements": "This method missed its check: for six elements, differences between mean shifts were 0.32 V off, where 0.25 was allowed and predicting no change gives 0.44. That supports a large change's direction, and not its size. The other quantities are unchecked. No measured shift was compared for Ba. Measured with Dy alone, in other stacks: about −0.25 V from a 1 nm cap, of which an unknown share reached the interface (Van Elshocht et al., Journal of Vacuum Science and Technology B 27, 209, 2009).", "limits": "There is no silicon channel, gate metal or fixed charge, and the layer was put at the interface by hand. The potentials have no explicit long-range electrostatics. PET-MAD's energies favour large dipoles more than r²SCAN's do, so it probably exaggerates differences between layers. The slab's free faces can set its gap. The melt's height is fixed by an assumed volume for each oxide, which the added thickness mostly repeats.", "note": "This is one small glass. Its step scatters from glass to glass by 0.6 to 1.2 V, depending on the layer, so only the mean of many is a prediction. A state's shares are as our DFT code divides it among the atoms, and another division would give other shares.", "caution": "Some of these results are doubtful; see the notes after them.", "zero_of_the_shifts": "The blank only adds HfO₂ to HfO₂, which should shift nothing, yet its vacuum step lies 0.26 ± 0.05 V from that of the stack with no layer, for an unknown cause. So the zero of these shifts is unsure by about that much, and those from the blank were mostly more negative than the measured ones.", "threshold_shift_of_all_cells_V": {"mean": -1.202, "standard_error": 0.08, "cells": 128, "mean_from_the_stack_with_no_layer": -0.937}, "r2SCAN": {"vacuum_step_hafnia_less_silica_eV": 0.591, "slab_gap_eV": 3.751, "highest_filled_state_shares": {"Si": 0.0, "O": 0.95, "Hf": 0.05, "Ba": 0.0, "Dy": 0.0}, "lowest_empty_state_shares": {"Si": 0.15, "O": 0.65, "Hf": 0.13, "Ba": 0.07, "Dy": 0.01}, "threshold_shift_V": -2.896, "largest_force_left_eV_per_angstrom": 0.107, "dopants": {"Ba": {"effective_coordination_number": 5.72, "oxygen_bond_angstrom": 2.749, "share_of_its_oxygens_on_Si": 0.58, "share_of_its_oxygens_on_Hf": 0.48}, "Dy": {"effective_coordination_number": 5.74, "oxygen_bond_angstrom": 2.274, "share_of_its_oxygens_on_Si": 0.33, "share_of_its_oxygens_on_Hf": 0.67}}, "Si_O_Si_bridges": 43, "oxygens_on_one_Si": 10, "O_O_bonds": 0}, "structure_from_the_learned_potentials": {"cell_angstrom": [10.5, 10.5, 30.0], "elements": "Si O Si Si Si O O Si O O Si O O O O O Si O Si O O O O Si O Si Si O O O O Si O O O Si Si Si O O O Si Si Si Si O Si O O O O O O Si O O Si O O O O O O O O O Si O O Si O O Hf Hf O O O O Hf O Hf O O O O O O O Hf O O O O Hf Hf O O O Hf Hf O O Hf Hf O O O Hf O O O O O O O Hf Hf O Hf O O O O O O O O Hf O Hf O Hf Hf O O Hf O Hf O Hf O Hf Hf O O O O O Ba O Ba Dy O Dy Ba O O Ba Ba O Ba", "tags": "00010100000110000111010101100011010000111011011010101100001101001110101121222121112211121121222212212221221122112221221111221112121121122122111111111111111111111", "positions_angstrom": [[4.517, 4.554, 6.454], [3.075, 4.313, 7.148], [4.161, 9.939, 6.472], [5.271, 5.944, 11.424], [8.043, 7.101, 6.537], [4.231, 0.85, 10.523], [4.951, 3.144, 5.798], [3.866, 0.668, 8.952], [1.1, 3.578, 8.815], [8.564, 9.489, 8.903], [5.426, 1.963, 6.815], [7.915, 8.561, 11.387], [10.233, 1.643, 12.706], [9.339, 2.092, 8.543], [1.422, 2.11, 6.707], [8.844, 5.83, 5.941], [1.598, 0.598, 7.288], [3.956, 9.416, 13.376], [3.235, 1.439, 11.774], [0.436, 6.533, 12.993], [9.036, 8.365, 6.599], [2.759, 4.372, 13.27], [6.899, 2.22, 7.381], [1.261, 6.611, 14.433], [2.257, 0.732, 8.766], [2.578, 3.919, 14.853], [9.156, 8.881, 10.46], [7.51, 6.721, 8.035], [4.508, 1.939, 8.169], [8.569, 0.456, 6.646], [10.109, 10.045, 11.144], [0.971, 6.898, 11.469], [5.689, 4.797, 7.561], [2.597, 2.832, 11.173], [2.621, 10.382, 6.252], [6.006, 6.187, 8.334], [9.541, 4.578, 6.656], [8.461, 1.982, 7.162], [1.57, 5.425, 11.036], [5.801, 6.198, 9.897], [8.651, 9.284, 14.552], [9.264, 9.726, 7.436], [2.668, 4.372, 11.666], [10.182, 9.2, 15.003], [1.624, 3.633, 7.262], [1.972, 0.45, 11.926], [0.432, 0.229, 12.358], [5.227, 0.574, 6.0], [4.692, 7.238, 12.194], [0.638, 4.596, 6.397], [4.093, 4.866, 11.073], [5.017, 7.252, 7.613], [10.268, 7.541, 10.548], [3.395, 8.049, 12.815], [9.304, 4.631, 8.29], [4.519, 5.859, 5.464], [5.155, 7.275, 5.986], [0.322, 10.137, 7.48], [7.761, 1.993, 11.897], [2.205, 7.959, 11.666], [6.736, 7.377, 5.602], [0.629, 9.889, 13.778], [4.384, 8.617, 5.565], [4.37, 9.854, 8.111], [1.588, 5.245, 15.276], [9.641, 3.474, 10.741], [9.137, 2.792, 12.219], [8.979, 3.137, 6.14], [4.005, 3.996, 15.702], [10.008, 3.449, 9.175], [0.264, 7.628, 15.222], [6.441, 5.18, 12.148], [3.612, 2.984, 23.016], [1.988, 7.218, 20.237], [8.856, 1.573, 22.531], [3.615, 1.612, 24.491], [1.865, 4.102, 22.714], [3.653, 6.276, 18.873], [0.114, 2.987, 23.012], [1.682, 5.274, 20.092], [5.375, 1.512, 20.433], [8.828, 5.272, 19.986], [5.361, 1.573, 22.53], [3.61, 6.872, 24.462], [5.254, 2.882, 18.797], [0.099, 7.896, 20.766], [0.16, 0.212, 20.305], [1.868, 9.359, 22.702], [3.454, 4.331, 19.538], [6.772, 4.434, 17.311], [7.113, 4.432, 24.535], [5.016, 8.615, 18.486], [3.61, 4.43, 24.536], [0.116, 8.242, 22.982], [5.361, 5.58, 24.1], [8.861, 4.099, 22.72], [0.021, 9.962, 16.374], [3.619, 9.668, 24.52], [8.866, 0.317, 24.108], [8.204, 6.231, 17.271], [5.361, 4.1, 22.724], [0.115, 4.432, 24.529], [7.116, 8.238, 22.987], [5.429, 2.776, 16.713], [0.112, 6.872, 24.454], [5.358, 6.827, 22.508], [3.572, 2.88, 20.943], [8.73, 7.21, 20.277], [5.37, 9.356, 22.705], [1.865, 6.832, 22.504], [3.668, 8.034, 20.905], [8.643, 2.884, 18.878], [7.11, 1.614, 24.492], [0.117, 9.67, 24.52], [0.115, 1.613, 24.482], [8.801, 1.368, 20.186], [3.617, 8.239, 22.984], [7.11, 6.872, 24.463], [7.024, 4.263, 19.361], [6.87, 1.796, 15.909], [7.04, 2.861, 20.906], [6.984, 6.492, 18.875], [8.857, 6.828, 22.505], [7.12, 9.669, 24.526], [6.929, 0.436, 20.007], [2.046, 3.065, 18.8], [3.719, 0.465, 19.933], [1.864, 5.58, 24.093], [9.67, 4.92, 17.099], [7.11, 2.986, 23.017], [0.131, 2.708, 20.792], [5.318, 7.174, 20.029], [8.863, 5.58, 24.095], [1.684, 0.518, 18.31], [7.04, 8.069, 20.876], [5.368, 0.318, 24.109], [1.869, 1.576, 22.529], [0.145, 9.69, 18.449], [8.865, 9.357, 22.703], [1.868, 0.318, 24.106], [9.008, 0.325, 18.431], [1.814, 1.497, 20.184], [3.427, 9.876, 18.063], [4.316, 1.039, 16.819], [9.083, 3.875, 13.379], [7.218, 7.002, 15.819], [9.213, 7.847, 18.34], [1.889, 8.48, 18.68], [8.217, 6.473, 13.406], [4.128, 1.573, 13.078], [4.476, 6.848, 16.376], [3.077, 0.457, 14.9], [2.756, 7.189, 14.084], [0.016, 4.141, 19.076], [9.414, 2.654, 15.772], [1.907, 2.479, 15.04], [5.351, 5.095, 20.242], [6.758, 10.338, 12.964], [6.253, 3.156, 10.389], [3.228, 9.228, 16.217], [7.12, 9.862, 17.229]]}, "structure_after_r2SCAN": {"cell_angstrom": [10.5, 10.5, 30.0], "elements": "Si O Si Si Si O O Si O O Si O O O O O Si O Si O O O O Si O Si Si O O O O Si O O O Si Si Si O O O Si Si Si Si O Si O O O O O O Si O O Si O O O O O O O O O Si O O Si O O Hf Hf O O O O Hf O Hf O O O O O O O Hf O O O O Hf Hf O O O Hf Hf O O Hf Hf O O O Hf O O O O O O O Hf Hf O Hf O O O O O O O O Hf O Hf O Hf Hf O O Hf O Hf O Hf O Hf Hf O O O O O Ba O Ba Dy O Dy Ba O O Ba Ba O Ba", "tags": "00010100000110000111010101100011010000111011011010101100001101001110101121222121112211121121222212212221221122112221221111221112121121122122111111111111111111111", "positions_angstrom": [[4.517, 4.554, 6.454], [3.075, 4.313, 7.148], [4.161, 9.939, 6.472], [5.065, 6.168, 11.344], [8.043, 7.101, 6.537], [4.17, 0.856, 10.52], [4.951, 3.144, 5.798], [3.866, 0.668, 8.952], [1.1, 3.578, 8.815], [8.564, 9.489, 8.903], [5.426, 1.963, 6.815], [7.784, 8.514, 11.255], [9.936, 1.681, 12.678], [9.339, 2.092, 8.543], [1.422, 2.11, 6.707], [8.844, 5.83, 5.941], [1.598, 0.598, 7.288], [3.634, 9.699, 13.012], [3.107, 1.628, 11.603], [0.262, 6.712, 12.699], [9.036, 8.365, 6.599], [2.373, 4.526, 12.904], [6.899, 2.22, 7.381], [1.056, 6.836, 14.141], [2.257, 0.732, 8.766], [2.206, 4.12, 14.496], [9.047, 8.896, 10.394], [7.51, 6.721, 8.035], [4.508, 1.939, 8.169], [8.569, 0.456, 6.646], [9.985, 10.064, 11.08], [0.81, 7.003, 11.178], [5.689, 4.797, 7.561], [2.743, 3.033, 10.818], [2.621, 10.382, 6.252], [6.006, 6.187, 8.334], [9.541, 4.578, 6.656], [8.461, 1.982, 7.162], [1.288, 5.52, 10.676], [5.888, 6.178, 9.908], [8.582, 9.366, 13.993], [9.264, 9.726, 7.436], [2.457, 4.566, 11.319], [10.002, 9.38, 14.703], [1.624, 3.633, 7.262], [1.731, 0.812, 11.724], [0.251, 0.374, 12.232], [5.227, 0.574, 6.0], [4.584, 7.591, 11.934], [0.638, 4.596, 6.397], [3.791, 5.315, 10.806], [5.017, 7.252, 7.613], [10.126, 7.614, 10.26], [3.187, 8.275, 12.501], [9.304, 4.631, 8.29], [4.519, 5.859, 5.464], [5.155, 7.275, 5.986], [0.322, 10.137, 7.48], [7.584, 2.014, 11.62], [2.057, 8.058, 11.314], [6.736, 7.377, 5.602], [0.616, 10.058, 13.608], [4.384, 8.617, 5.565], [4.37, 9.854, 8.111], [1.302, 5.461, 14.964], [9.658, 3.486, 10.725], [8.909, 2.823, 12.082], [8.979, 3.137, 6.14], [3.644, 4.26, 15.262], [10.008, 3.449, 9.175], [0.114, 7.848, 14.963], [5.968, 5.302, 12.295], [3.014, 3.516, 22.418], [1.422, 7.628, 19.687], [8.257, 2.105, 21.932], [3.016, 2.143, 23.892], [1.267, 4.633, 22.116], [3.061, 6.739, 18.365], [-0.485, 3.519, 22.413], [1.099, 5.692, 19.51], [4.812, 1.975, 19.868], [8.265, 5.745, 19.342], [4.763, 2.105, 21.932], [3.012, 7.403, 23.863], [4.73, 3.311, 18.242], [-0.493, 8.437, 20.104], [-0.416, 0.705, 19.882], [1.269, 9.89, 22.104], [2.871, 4.763, 18.908], [6.232, 4.85, 16.738], [6.515, 4.964, 23.936], [4.489, 9.04, 18.054], [3.011, 4.961, 23.938], [-0.482, 8.773, 22.384], [4.763, 6.111, 23.502], [8.263, 4.63, 22.121], [-0.428, 10.231, 16.038], [3.02, 10.199, 23.922], [8.268, 0.849, 23.51], [7.676, 6.664, 16.765], [4.762, 4.631, 22.126], [-0.483, 4.964, 23.931], [6.517, 8.77, 22.388], [5.032, 3.065, 16.21], [-0.486, 7.403, 23.856], [4.76, 7.358, 21.91], [2.968, 3.372, 20.338], [8.136, 7.656, 19.731], [4.772, 9.888, 22.107], [1.267, 7.363, 21.906], [3.066, 8.526, 20.326], [8.082, 3.353, 18.278], [6.512, 2.145, 23.893], [-0.481, 10.201, 23.922], [-0.483, 2.144, 23.883], [8.252, 1.882, 19.645], [3.019, 8.771, 22.386], [6.512, 7.404, 23.864], [6.442, 4.717, 18.78], [6.476, 2.022, 15.482], [6.486, 3.346, 20.324], [6.366, 6.926, 18.317], [8.259, 7.36, 21.906], [6.521, 10.2, 23.927], [6.375, 0.919, 19.434], [1.457, 3.502, 18.176], [3.159, 0.923, 19.452], [1.266, 6.111, 23.494], [9.132, 5.392, 16.477], [6.512, 3.517, 22.419], [-0.467, 3.218, 20.186], [4.737, 7.596, 19.561], [8.264, 6.111, 23.497], [1.129, 0.902, 17.875], [6.462, 8.56, 20.284], [4.77, 0.849, 23.511], [1.27, 2.107, 21.93], [-0.413, 10.06, 18.135], [8.267, 9.888, 22.105], [1.27, 0.849, 23.508], [8.526, 0.81, 17.916], [1.247, 1.978, 19.642], [2.885, 10.236, 17.642], [3.888, 1.343, 16.416], [8.72, 3.943, 13.182], [6.74, 7.491, 15.315], [8.599, 8.307, 17.811], [1.326, 8.873, 18.14], [8.051, 6.523, 13.205], [3.952, 1.87, 12.916], [4.138, 7.172, 15.988], [2.694, 0.707, 14.539], [2.56, 7.375, 13.744], [-0.536, 4.619, 18.459], [9.016, 2.713, 15.593], [1.531, 2.694, 14.689], [4.76, 5.518, 19.666], [6.555, 10.29, 12.735], [5.821, 3.276, 10.607], [2.798, 9.507, 15.813], [6.567, 10.21, 16.916]]}, "notes_on_the_results": {"known_limit": "Where our DFT code holds a lanthanide's 4f shell in the core, it uses pslibrary's PAW files with an added f projector. That projector was set by agreement with VASP, so a repeat in VASP isn't wholly independent. "}, "run_times": ["melt and quench of 2 cells with the learned potential PET-MAD, 64 runs (161 atoms): 2,192 to 5,043 s each on 4 vCPUs (AMD EPYC, Intel Xeon).", "r²SCAN relaxation in our DFT code, 128 runs (161 atoms): 113 to 1,314 s each on 16 vCPUs (AMD EPYC, Intel Xeon).", "HSE06 single point in our DFT code, 4 runs (161 atoms): 537 to 1,134 s each on 16 vCPUs (AMD EPYC, Intel Xeon)."]}